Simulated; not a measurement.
{"subject": "Si₃Ge with Sn on 1.04% of the Si sites (3.8×10²⁰ cm⁻³)", "series": ["Dopants on 1.04% of the Si sites of Si₃Ge (3.8×10²⁰ cm⁻³)", "Sn on Si in Si₃Ge"], "host": {"name": "Si₃Ge", "space_group": "P-4m2", "conventional_vectors_ang": {"a": [0.0, -3.886, 0.0], "b": [3.886, 0.0, 0.0], "c": [0.0, 0.0, 5.493]}, "about": "Its lattice was relaxed beforehand in our DFT code, with r²SCAN. It's an ordered model of an alloy whose real crystals are usually disordered.", "conduction_edge_at": "M", "valence_edge_at": "Γ"}, "cell": {"about": "One neutral dopant in a periodic cell with the undoped lattice, so the dopants form an ordered array, all of them substitutional, with no pairs, clusters or compensating defects. It doesn't show whether so much can be dissolved, or how much of it would be active in a real sample. In particular, one neutral dopant can't form a negative DX centre by taking another's electron.", "formula": "Ge32Si95Sn", "nearest_dopants_apart_ang": 15.5, "vectors_ang": [[7.771, 7.771, 10.985], [7.771, -7.771, -10.985], [-7.771, 7.771, -10.985]]}, "structure": {"method": "r²SCAN in VASP 6.6.1 (our patched build), on a k-mesh of 3×3×3, through Γ, with our own optimiser. PBEsol first relaxed 12 starts with no symmetry in a cell of 64 atoms: the dopant on each of the 2 distinct sites, and on the best one or two, with its neighbours moved out or in, with a bond broken in either of two ways, and shaken. r²SCAN then relaxed the lowest few there, each with the symmetry that it nearly had, and the best once more with no symmetry and a bond stretched. The lowest, and up to three others that might be lower at this concentration, were then relaxed in this cell. A form with less symmetry is taken only if it's lower by about 0.03 eV. In r²SCAN, a dopant whose valence differs from the replaced atom's began with a moment, and unless one is given lost it, or was lower without it. A hybrid's own relaxation, which wasn't run, might trap a carrier that this leaves free.", "site": "Si 2g, beside 2 Si and 2 Ge", "point_group": "mm2", "keeps_the_site's_symmetry": true, "dopant's_move_ang": 0.0, "bonds_ang": ["Si 2.531", "Si 2.531", "Ge 2.560", "Ge 2.560"], "the_replaced_atom's_bonds_ang": ["Si 2.362", "Si 2.362", "Ge 2.396", "Ge 2.396"], "atoms_near_the_dopant_ang": ["Sn 0.000 0.000 0.000", "Si 2.083 0.000 1.439", "Si -2.083 0.000 1.439", "Ge 0.000 -2.074 -1.500", "Ge 0.000 2.074 -1.500", "Si 1.965 -1.959 2.715", "Si -1.965 1.959 2.715", "Si 1.965 1.959 2.715", "Si -1.965 -1.959 2.715", "Si 0.000 3.918 -0.002", "Si 0.000 -3.918 -0.002", "Si 3.928 0.000 0.002", "Si -3.928 0.000 0.002", "Si -1.962 1.961 -2.832", "Si 1.962 -1.961 -2.832", "Si 1.961 1.961 -2.832", "Si -1.961 -1.961 -2.832"], "other_forms": [{"energy_over_it_eV": 0.09, "site": "Si 1c, beside 4 Si", "point_group": "-42m", "keeps_the_site's_symmetry": true, "dopant's_move_ang": 0.0, "bonds_ang": ["Si 2.530", "Si 2.530", "Si 2.530", "Si 2.530"]}], "notes": ["Another site or form lies close, and the other methods might prefer it."]}, "lattice_strain": {"method": "r²SCAN in VASP 6.6.1 (our patched build): the doped cell's stress, less the undoped cell's and corrected for the plane waves' cutoff and the forces left on its atoms, over the host's stiffness. This is the strain that would free the cell, to first order, averaged over the dopant's orientations. It includes the free carriers' own effect. The bands below are at the undoped lattice, and the gap's further change is the undoped host's under this strain, in r²SCAN.", "known_error": "Against measured lattices, for 17 dopants in Si, Ge, diamond, GaAs, GaSb and two oxides, the median error in the strain over the dopants' density was 0.25 Å³, or 9%, with every sign right, which passed our check. In those oxides, Nb's in SrTiO₃ was 1% too large, and Sn's in In₂O₃ 37% too small. It has no layered host.", "mean_linear_strain_percent": 0.154, "by_axis_percent": {"across c": 0.153, "along c": 0.154}, "linear_strain_over_the_dopants'_density_ang3": 4.08, "gap's_further_change_eV": 0.009}, "bands": {"method": "Each method is a self-consistent run in VASP 6.6.1 (our patched build) on the structure above, with a Gaussian smearing of 0.08 eV and no spin–orbit coupling. Our own script unfolds its orbitals by projecting them on the host's Bloch states. A doped cell's band edge is where most of the weight of the host's edge state has gone, so the dopant's own states may lie in the gap beyond it. Where the dopant splits degenerate states, an edge or valley is the mean of those that fold onto one k-point of the cell. Changes are from the same cell with no dopant, and an edge's own shift is against the mean potential at the cores of the host's atoms beyond the dopant's neighbours. A share on an atom is that of the weight within all the atoms' spheres. Carriers count as free where over half of their orbital (or 35%, if that gives a whole number of them) lies on the host's few states nearest the edge, or nearly all on its nearest dozen, and the edge itself holds some. Two filled orbitals that share one such state evenly count as one. The plane waves reach 330 eV, with the PAW files Ge_GW, Si_GW and Sn_d. The array folds host states near the conduction edge onto each other, and the dopant's self-consistent potential mixes them. The scattering potential is the root-mean-square matrix element between those that first become nearly level, about 0.21 eV from the edge and 0.57 Å⁻¹ apart, times the cell's volume. Where a second band is nearly level at the same wavevector, the mean includes the element with it too, which may be zero by symmetry. In the Born approximation the rate of scattering between them goes as its square. It isn't a mobility, and says nothing of scattering between other states. It's left out where the dopant mixes them strongly with further levels.", "known_error": "For 11 isovalent dopants in tetrahedral hosts and In₂O₃, HSE06's change of gap, with the lattice free, always had the measured sign, and a median error of 0.02 eV, or 18% (15 to 34% in the meta-GGAs). It missed our check on the differences between one host's dopants. In our tests on F in ZnO and Al in Si, a cutoff of 620 eV with finer grids moved the meta-GGAs' change of gap, Fermi level and mass by at most 1%. For Al in 54 atoms of Si, a finer k-mesh moved HSE06's by 3%, 1% and under 1%. The array's shape matters. For 147 dopants in two shapes of cell, scaled to one concentration, r²SCAN's change of gap differed by a median of 0.012 eV (28% of it), and for one in ten by over 0.04 eV, or more than its own size.", "HSE06, a screened hybrid": {"k_mesh": "2×2×2, shifted off Γ", "spin": "It was run without spin.", "outcome": "It gives no free carriers.", "undoped_gap_eV": 0.905, "gap_change_eV": -0.022, "conduction_edge": {"shift_eV": -0.001, "weight_kept_percent": 99, "on_the_dopant_percent": 0.8}, "valence_edge": {"shift_eV": 0.021, "weight_kept_percent": 98, "on_the_dopant_percent": 2.2}, "gap_between_the_cell's_filled_and_empty_bands_at_the_k_points_run_eV": 0.879, "next_valleys": [{"band": "conduction", "at": "0.33 of the way from Γ to Z", "from_the_edge_when_undoped_eV": 0.18, "change_eV": 0.001}], "conduction_band_at_the_level_that_one_electron_for_each_dopant_would_reach": {"slope_over_the_undoped_band's": 1.0, "at_each_pair_of_k_points": [1.0, 1.0], "with_only_the_seven_nearest_put_down_to_the_array": 1.0, "with_the_array's_own_slowing": 1.0, "weight_kept_percent": 99, "on_the_dopant_percent": 0.8, "mostly_in_its_shell": "p", "on_the_replaced_atom_when_undoped_percent": 0.7}, "scattering_potential_for_electrons_eV_ang3": 16.0}, "r²SCAN, a meta-GGA": {"k_mesh": "4×4×4, shifted off Γ", "spin": "It was run without spin.", "outcome": "It gives no free carriers.", "undoped_gap_eV": 0.553, "gap_change_eV": -0.02, "conduction_edge": {"shift_eV": 0.0, "weight_kept_percent": 99, "on_the_dopant_percent": 0.7}, "valence_edge": {"shift_eV": 0.02, "weight_kept_percent": 98, "on_the_dopant_percent": 2.2}, "gap_between_the_cell's_filled_and_empty_bands_at_the_k_points_run_eV": 0.529, "next_valleys": [{"band": "conduction", "at": "0.33 of the way from Γ to Z", "from_the_edge_when_undoped_eV": 0.189, "change_eV": 0.001}], "conduction_band_at_the_level_that_one_electron_for_each_dopant_would_reach": {"slope_over_the_undoped_band's": 1.0, "at_each_pair_of_k_points": [1.0, 1.0], "with_only_the_seven_nearest_put_down_to_the_array": 1.0, "with_the_array's_own_slowing": 1.0, "weight_kept_percent": 99, "on_the_dopant_percent": 0.8, "mostly_in_its_shell": "p", "on_the_replaced_atom_when_undoped_percent": 0.7}, "scattering_potential_for_electrons_eV_ang3": 19.0}, "TASK, a meta-GGA made for band gaps": {"k_mesh": "4×4×4, shifted off Γ", "spin": "It was run without spin.", "outcome": "It gives no free carriers.", "undoped_gap_eV": 0.757, "gap_change_eV": -0.02, "conduction_edge": {"shift_eV": 0.001, "weight_kept_percent": 99, "on_the_dopant_percent": 0.8}, "valence_edge": {"shift_eV": 0.021, "weight_kept_percent": 98, "on_the_dopant_percent": 2.1}, "gap_between_the_cell's_filled_and_empty_bands_at_the_k_points_run_eV": 0.733, "next_valleys": [{"band": "conduction", "at": "0.33 of the way from Γ to Z", "from_the_edge_when_undoped_eV": 0.254, "change_eV": 0.0}], "conduction_band_at_the_level_that_one_electron_for_each_dopant_would_reach": {"slope_over_the_undoped_band's": 1.0, "at_each_pair_of_k_points": [1.0, 1.0], "with_only_the_seven_nearest_put_down_to_the_array": 1.0, "with_the_array's_own_slowing": 1.0, "weight_kept_percent": 99, "on_the_dopant_percent": 0.8, "mostly_in_its_shell": "p", "on_the_replaced_atom_when_undoped_percent": 0.7}, "scattering_potential_for_electrons_eV_ang3": 28.0}, "LAK, a meta-GGA made for gaps and bonding": {"k_mesh": "4×4×4, shifted off Γ", "spin": "It was run without spin.", "outcome": "It gives no free carriers.", "undoped_gap_eV": 0.928, "gap_change_eV": -0.025, "conduction_edge": {"shift_eV": -0.001, "weight_kept_percent": 99, "on_the_dopant_percent": 0.8}, "valence_edge": {"shift_eV": 0.024, "weight_kept_percent": 98, "on_the_dopant_percent": 2.5}, "gap_between_the_cell's_filled_and_empty_bands_at_the_k_points_run_eV": 0.898, "next_valleys": [{"band": "conduction", "at": "0.33 of the way from Γ to Z", "from_the_edge_when_undoped_eV": 0.156, "change_eV": 0.002}], "conduction_band_at_the_level_that_one_electron_for_each_dopant_would_reach": {"slope_over_the_undoped_band's": 1.0, "at_each_pair_of_k_points": [1.0, 1.0], "with_only_the_seven_nearest_put_down_to_the_array": 1.0, "with_the_array's_own_slowing": 1.0, "weight_kept_percent": 99, "on_the_dopant_percent": 0.8, "mostly_in_its_shell": "p", "on_the_replaced_atom_when_undoped_percent": 0.7}, "scattering_potential_for_electrons_eV_ang3": 18.0}, "agreement": "The methods agree on the number of free carriers. At the undoped lattice the gap narrows in HSE06, r²SCAN, TASK and LAK."}, "run_times": ["PBEsol relaxation of a doped cell in VASP, 12 runs (64 atoms): 159 to 543 s each on 8 vCPUs (AMD EPYC, Intel Xeon).", "r²SCAN relaxation of a doped cell in VASP, 2 runs (64 atoms): 331 to 490 s each on 16 vCPUs (AMD EPYC, Intel Xeon).", "r²SCAN relaxation of a doped cell in VASP, 3 runs (64 to 128 atoms): 769 to 1,282 s each on 32 vCPUs (AMD EPYC).", "r²SCAN stress of the doped cell in VASP (128 atoms): 3,013 s on 32 vCPUs (Intel Xeon).", "r²SCAN stress of the undoped cell in VASP (128 atoms): 2,917 s on 32 vCPUs (AMD EPYC).", "r²SCAN bands of the doped cell in VASP (128 atoms): 1,704 s on 32 vCPUs (Intel Xeon).", "r²SCAN bands of the undoped cell in VASP (128 atoms): 1,447 s on 32 vCPUs (AMD EPYC).", "TASK bands of the doped cell in VASP (128 atoms): 1,891 s on 32 vCPUs (AMD EPYC).", "TASK bands of the undoped cell in VASP (128 atoms): 2,123 s on 32 vCPUs (AMD EPYC).", "LAK bands of the doped cell in VASP (128 atoms): 1,388 s on 32 vCPUs (AMD EPYC).", "LAK bands of the undoped cell in VASP (128 atoms): 1,514 s on 32 vCPUs (AMD EPYC).", "HSE06 bands of the doped cell in VASP (128 atoms): 12,348 s on 32 vCPUs (Intel Xeon).", "HSE06 bands of the undoped cell in VASP (128 atoms): 10,335 s on 32 vCPUs (AMD EPYC)."]}